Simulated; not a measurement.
{"formula": "Y2NiAlO6", "space_group": "P2_1/c", "property": "effective masses", "method": {"name": "r²SCAN+U without spin–orbit coupling or phonons, as the bare bands' conductivity masses, averaged over each edge's carriers at 300 K", "program": "The DFT code and BoltzTraP2 26.3.1"}, "notes": ["A carrier's mass is the harmonic mean over directions.", "The distance to the next band is the least at one k-point, among the states within 0.1 eV of the edge.", "A density-of-states mass is that of one band with both spins which would hold as many carriers.", "The moments are held in their order, which a real crystal may have lost at 300 K. Another order, even of nearly the same energy, can halve or double a heavy mass.", "These masses can depend strongly on the U, and with the same U two codes differed by a quarter in one of our tests. Real carriers in such a crystal may hop as small polarons, which are left out.", "Coordinates of k are in the reciprocal axes of the conventional cell.", "The remaining notes are on the crystal's structure and ground state.", "In our tests on oxides, the gap in r²SCAN with a U missed measured ones by 0.5 eV on average, and was about as often too wide as too narrow.", "r²SCAN+U can choose the wrong magnetic order, or give one to a crystal that really has none."], "caution": "Some of these results are doubtful; see the notes after them.", "structure": {"cell": {"a": 5.183, "b": 5.545, "c": 8.946, "beta": 125.41}, "sites": [["Y", "4e", 0.2316, 0.0727, 0.7492], ["Ni", "2a", 0, 0, 0], ["Al", "2d", 0.5, 0, 0.5], ["O", "4e", 0.1615, 0.1825, 0.452], ["O", "4e", 0.2569, 0.6974, 0.4528], ["O", "4e", 0.3445, 0.0248, 0.2491]], "relaxed_in": "r²SCAN+U (U = 2.4 eV on Ni)", "starting_structure": "a calculated one from the Alexandria database"}, "values": {"electron_mass_mₑ": 5.3, "electron_masses_by_direction_mₑ": {"at 24° from the normal to the ab plane": 2.9, "along b": 5.6, "at 11° from [10−1]": 26}, "electron_density_of_states_mass_mₑ": 4.6, "effective_density_of_conduction_states_at_300_K_per_cm3": 2.5e+20, "conduction_bottom_at": "near k = (0.33, 0, −0.73)", "distance_to_the_next_conduction_band_of_its_spin_eV": 0.0, "distance_to_the_conduction_bottom_of_the_other_spin_eV": 1.65, "hole_mass_mₑ": 3.5, "hole_masses_by_direction_mₑ": {"along b": 1.5, "at 5° from the normal to the ab plane": 6.7, "at 5° from a": 18}, "hole_density_of_states_mass_mₑ": 3.4, "effective_density_of_valence_states_at_300_K_per_cm3": 1.6e+20, "valence_top_at": "zone-boundary point k = (0.5, 0, −1)", "distance_to_the_next_valence_band_of_its_spin_eV": 0.0, "distance_to_the_valence_top_of_the_other_spin_eV": 0.45}, "ground_state": {"method": "r²SCAN+U", "program": "dft", "energy_above_hull_meV_per_atom": 32, "magnetic_order": "ferromagnetic", "kind_of_order_is_decided_in_this_method": false}, "notes_on_the_results": {"notes": ["HSE06 puts the conduction bottom at Γ, so the electrons' masses may differ from these.", "The gap of these bands, 0.84 eV, is well under HSE06's, 2.32, but HSE06 can overstate the gaps of such compounds, so either may be the nearer.", "The remaining notes are on the crystal's structure and ground state.", "The magnetic order is undecided, since the lowest states are too close to rank with confidence.", "The gap depends on the order: in r²SCAN+U and on the same k-points, another state, with opposed spins and no net moment, has a gap that is 0.19 eV wider."], "on_the_method": {"known_error": "We have no test on magnets or on bands as narrow as its electrons' and holes', whose masses depend strongly on the functional and the U, and whose real carriers often hop as small polarons."}}, "run_times": {"this_property": ["r²SCAN+U single point with band energies, 6 runs (20 atoms, 192 k-points, spin-polarised): from 20 s (bands at 1 k-point) to 63 s (bands at 320 k-points) on 16 vCPUs (AMD EPYC), summing to 3.5 min.", "BoltzTraP2, band interpolation and Boltzmann transport (20 atoms, 7 bands, 576 irreducible k-points): 7 s on 4 vCPUs (Intel Xeon).", "Together these used 57 vCPU-minutes."]}}